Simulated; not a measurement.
{"material": "amorphous Si₃₉Bi₃₃Pb₂₈ oxide", "nominal_atomic_percent": {"Bi": 12.92, "O": 60.86, "Pb": 10.96, "Si": 15.26}, "how_its_cells_were_made": "The learned potential PET-MAD-S 1.6 cooled 6 melts of about 98 atoms (starting temperature 3800 to 4300 K) at 83 to 95 K/ps, with its pressure corrected to DFT's, to 45% of their starting temperature, and then to 300 K in a few ps. VASP, in r²SCAN+rVV10 without spin, then relaxed each glass's atoms and volume at 0 K. Springs kept the hot anions from pairing. So fast a quench leaves more disorder than a real glass has, and the composition may really crystallise or unmix.", "cell": "Number 3 of 6. One cell's values scatter about the glass's.", "atoms_in_the_cell": {"Bi": 12, "O": 59, "Pb": 11, "Si": 15}, "structure": {"method": "A learned potential's quench, last relaxed in r²SCAN+rVV10 by our DFT code.", "cubic_cell_side_angstrom": 11.655, "positions_angstrom": {"Bi": [[11.06, 4.05, 2.12], [11.31, 11.03, 5.66], [4.1, 4.23, 10.51], [9.73, 6.01, 6.62], [4.25, 7.06, 4.91], [10.38, 8.07, 3.12], [1.1, 5.28, 4.74], [7.52, 9.6, 5.16], [2.55, 2.36, 8.18], [3.37, 7.15, 8.54], [5.05, 9.51, 10.42], [3.6, 0.73, 0.95]], "O": [[9.82, 9.84, 1.86], [11.18, 5.83, 3.49], [6.42, 3.98, 3.32], [4.68, 9.59, 8.39], [11.61, 2.42, 0.61], [2.31, 8.15, 1.28], [2.3, 2.84, 10.91], [8.87, 3.42, 9.67], [5.63, 2.99, 5.63], [1.13, 7.68, 8.35], [2.53, 7.21, 6.34], [2.32, 6.73, 3.55], [6.61, 1.37, 3.81], [10.37, 5.43, 8.56], [8.19, 6.74, 10.65], [10.0, 1.36, 5.88], [9.01, 9.86, 9.61], [0.7, 8.92, 3.23], [5.43, 6.58, 2.86], [8.2, 3.12, 5.08], [6.23, 5.07, 9.71], [1.08, 9.5, 6.42], [3.02, 8.42, 10.46], [1.89, 0.55, 2.04], [10.32, 10.67, 7.55], [1.31, 3.78, 3.02], [2.81, 5.3, 9.33], [10.17, 5.16, 11.17], [6.42, 1.81, 1.12], [7.44, 8.88, 2.67], [0.65, 9.5, 11.27], [6.94, 7.35, 8.47], [7.8, 9.93, 7.25], [7.67, 9.9, 0.18], [3.82, 2.48, 3.71], [3.91, 4.86, 4.64], [9.8, 8.09, 7.9], [2.97, 2.88, 6.16], [0.01, 7.03, 5.92], [10.35, 2.62, 3.56], [7.98, 5.12, 1.11], [5.56, 7.39, 10.68], [0.73, 0.63, 7.19], [0.61, 0.92, 10.2], [6.72, 11.26, 9.8], [9.03, 0.42, 11.04], [3.1, 10.49, 0.18], [3.48, 8.99, 3.48], [10.55, 4.02, 5.87], [7.09, 7.55, 5.74], [11.56, 3.42, 9.79], [5.12, 11.44, 2.21], [9.78, 7.12, 1.14], [9.54, 9.45, 4.95], [5.07, 6.27, 6.92], [4.51, 3.0, 8.91], [3.44, 0.49, 8.3], [7.55, 5.28, 7.01], [7.81, 11.47, 2.26]], "Pb": [[1.64, 1.69, 3.9], [1.67, 10.75, 8.63], [10.46, 1.27, 8.28], [5.58, 11.5, 7.75], [5.18, 8.65, 1.89], [6.9, 3.44, 8.22], [11.41, 11.43, 0.68], [8.48, 2.43, 0.35], [7.58, 5.93, 3.18], [10.99, 7.66, 9.87], [4.36, 4.53, 2.38]], "Si": [[8.98, 6.06, 0.26], [8.22, 9.98, 1.73], [8.1, 10.86, 10.55], [4.09, 3.29, 5.11], [0.73, 2.42, 10.85], [2.16, 9.14, 11.64], [2.14, 8.26, 2.92], [10.19, 4.33, 9.75], [6.45, 0.72, 2.31], [9.18, 9.58, 8.0], [1.09, 7.92, 6.72], [9.82, 2.76, 5.1], [6.63, 6.64, 7.03], [6.75, 2.85, 4.43], [6.75, 6.6, 9.91]]}}, "density": {"method": "The volume that VASP's r²SCAN+rVV10 gave after the learned potential's quench.", "known_error": "It was 4% from the measured density (root mean square) in 45 oxide glasses and dense films.", "g_per_cm3": 6.45}, "thermal_conductivity": {"method": "Calculated by the harmonic theory of Allen and Feldman, in r²SCAN+rVV10 without spin, by our plane-wave PAW DFT code. That relaxed the cell's atoms again at its volume, to 0.003 eV/Å, and found its force constants by perturbation theory, at 500 eV and Γ. They were interpolated to 4×4×4 wavevectors, with the long-ranged forces of the Born charges. A mode's diffusivity sums its couplings to the others by the heat flux, and we gave that sum's delta function a Gaussian's standard deviation of 1 meV, which is four spacings of the lower half of the modes. The modes have Bose–Einstein statistics, and the structure is frozen at every temperature. Anharmonicity, the long free paths of sound waves, any electrons' heat and a film's interfaces are left out.", "known_error": "It usually reads low, and it failed its check on films. For about 55 bulk oxide glasses at room temperature, it gave a median 0.8 of the measured value, and 0.65 to 1.1 for eight in ten. About a quarter of those were measured as diffusivities, which we multiplied by our own heat capacities. For 19 oxide and nitride films the median was 0.8 too, but that range was 0.5 to 1.6, and it predicted the changes between one laboratory's films no better than assuming none. In–Zn and In–Ga–Zn oxides read 0.45 to 0.75, and no oxide of Hf or Zr could be checked. Other temperatures are nearly unchecked, and the cold values can be much lower still, as Si₃N₄'s was at 100 K.", "cautions": ["Some of these results are doubtful; see the notes after them."], "at_300_k_w_per_m_k": 0.43, "along_x_y_and_z_at_300_k_w_per_m_k": [0.447, 0.429, 0.414], "by_temperature_w_per_m_k": {"100 K": 0.25, "150 K": 0.32, "200 K": 0.369, "250 K": 0.404, "300 K": 0.43, "400 K": 0.464, "500 K": 0.484, "600 K": 0.497}, "notes_on_the_results": {"cautions": ["In this cell, some interpolated modes away from Γ are imaginary, and are left out."]}}, "dielectric_response": {"method": "Perturbation theory in r²SCAN+rVV10 by our DFT code, on a shifted 2×2×2 mesh, with the ions' part from the harmonic modes at Γ. One soft mode can dominate that part in a cell.", "known_error": "These weren't themselves checked against measurements. In 356 oxide cells both constants were a median 2% above those of a method in VASP, whose static constant erred by about 25% against measured oxides. That one was 1.6 to 1.8 times too high for five of nine films with much La or Zr, and only 0.4 to 0.6 of the four highest measured constants, those of Nb₂O₅, SrTa₂O₆, LaLuO₃ and a bismuth borate.", "electronic_dielectric_constant": 3.91, "static_dielectric_constant": 17.4, "mean_born_charges_e": {"Bi": 3.86, "O": -2.2, "Pb": 2.94, "Si": 3.41}}, "run_times": ["r²SCAN+rVV10 relaxation, perturbation theory with a field and Allen–Feldman sums in our DFT code (97 atoms): 671 s on 16 vCPUs (AMD EPYC)."]}